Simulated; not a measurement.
{"formula": "Li7TaO6", "space_group": "R3", "property": "point defect", "of": {"defect": "interstitial O"}, "method": {"name": "r²SCAN supercell at one k-point, searched from several starting structures in PBEsol, relaxed in VASP, given its energies by single points in our DFT code, corrected for its size, and set against HSE06's band edges", "program": "VASP 6.6.1 for the supercells' structures, with our DFT code for their energies, our DFT code for the band edges and the permittivity, and pydefect 0.10.1 for the correction", "known_error": "This sort of defect wasn't checked systematically, but donors' levels deeper than 0.1 eV were 0.4 eV from measured ones on average, and anion vacancies' 0.6 eV; formation energies were 0.5 eV off for Schottky and Frenkel pairs, nearly all in halides, and a like calculation of neutral oxygen vacancies was 0.8 eV off. All those tests but the oxygen vacancies' had VASP's energies for the supercells, and not our DFT code's. The cells weren't relaxed again in our DFT code, which would usually change the energies only slightly. A capture's relaxation and emission peak are more sensitive to that."}, "notes": ["Charges from +2 to −2 were calculated, in a supercell of 84 atoms whose images lie 9.7 Å apart. There, at one mean-value k-point, away from Γ, VASP relaxed 16 defect structures with PBEsol, and then, with r²SCAN, the best at each charge that the defect held. A relaxation stops, often at its first step in the second functional, once it is predicted to gain under 4 meV more in the first or 8 meV in the second, and that gain is counted. One that runs out of steps may have up to 50 meV left. The size correction (after Kumagai and Oba) uses a static permittivity of 11.4 to 14.2 by axis.", "The remaining notes are on the crystal's structure and ground state.", "In a wide-gap oxide of Ti, V, Nb, Ta, Mo or W, the gap in r²SCAN is typically 0 to 15% below the measured edge of absorption, by our tests."], "values": {"host_band_gap_eV": 6.1, "stable_charges": [2, 1, 0, -1, -2], "transition_levels": [{"charges": "+2/+1", "above_valence_band_eV": 0.79, "below_conduction_band_eV": 5.31}, {"charges": "+1/0", "above_valence_band_eV": 1.01, "below_conduction_band_eV": 5.09}, {"charges": "0/-1", "above_valence_band_eV": 3.2, "below_conduction_band_eV": 2.9}, {"charges": "-1/-2", "above_valence_band_eV": 3.3, "below_conduction_band_eV": 2.8}], "formation_energy_with_fermi_level_at_valence_band_top_eV": {"+2": 0.21, "+1": 1.0, "0": 2.01, "-1": 5.21, "-2": 8.51}, "formation_energy_with_fermi_level_in_mid_gap_eV": 2.01, "growth_for_these_energies": {"favours_the_defect": "most", "chemical_potentials_from_elements_at_0_K_eV": {"O": -1.1}, "in_equilibrium_with": ["the phases into which the crystal would decompose, in its place", "O₂ gas at 1000 K and 1 bar"]}, "opposite_growth": {"chemical_potentials_from_elements_at_0_K_eV": {"O": -5.18}, "in_equilibrium_with": ["the phases into which the crystal would decompose, in its place", "elemental Ta", "solid Li₂O from the Materials Project"], "adds_to_formation_energy_eV": 4.08}, "unpaired_electrons": {"+2": 0, "+1": 1, "0": 0, "-1": 1, "-2": 0}, "capture_of_a_carrier": {"charge_before": -1, "captures": "hole", "zero_phonon_line_eV": 3.2, "relaxation_energy_eV": 2.07, "mean_phonon_energy_meV": 39, "huang_rhys_factor": 52.5, "classical_barrier_to_nonradiative_capture_eV": 0.16, "emission_peak_if_radiative_eV": 1.13, "emission_width_at_300_K_eV": 0.84}}, "structure": {"cell": {"a": 5.516, "c": 14.574}, "sites": [["Li", "3a", 0, 0, 0], ["Li", "9b", 0.0059, 0.3893, 0.4619], ["Li", "9b", 0.0163, 0.7291, 0.564], ["Ta", "3a", 0, 0, 0.3475], ["O", "9b", 0.0487, 0.6766, 0.0949], ["O", "9b", 0.0555, 0.3539, 0.932]], "relaxed_in": "r²SCAN", "starting_structure": "a calculated one from the Materials Project"}, "ground_state": {"method": "r²SCAN", "program": "our DFT code", "energy_above_hull_meV_per_atom": 35, "magnetic_order": "none"}, "notes_on_the_results": {"notes": ["Aligned by the mean electrostatic potential, HSE06's valence-band top lies 0.77 eV below r²SCAN's, and its conduction-band bottom 0.32 eV above r²SCAN's, whose gap is 5.01 eV with the supercell's settings. These values leave out spin–orbit coupling, which narrows the ground state's gap by 0.05 eV. Unless it is said below, a deep level stays put while those edges move, so its depth changes by that edge's shift.", "The formation energies and levels are from single points in our DFT code with r²SCAN, at the same k-point, on the structures that VASP relaxed: the perfect cell's and the defect's at charges of +2, +1, 0, −1 and −2. The elements' energies are our DFT code's too, as the chemical potentials are. The structures, the spins, the orbitals that decide which states count and the relaxation that follows a capture are VASP's. So are r²SCAN's own gap and band edges above, and the energy by which the perfect crystal traps a carrier, which therefore compares only roughly with the energies here.", "At a charge of −2, it has 6 Li at 1.84 to 2.05 Å and 1 Ta at 2.10 Å. At a charge of −1, with one unpaired electron and 87% of the atoms' spin on two O, it has 3 Li at 1.90 to 2.02 Å, 1 Ta at 2.04 Å and 1 O at 2.04 Å, and one Li atom has moved 1.2 Å off its site. At a charge of 0, it has 1 O at 1.50 Å, and one Li atom has moved 1.2 Å off its site. At a charge of +1, with one unpaired electron and 70% of the atoms' spin on two O, it has 1 O at 1.39 Å, and one Li atom has moved 1.2 Å away from it. At a charge of +2, it has 2 O at 1.45 to 1.50 Å, and one Li atom has moved 1.3 Å away from it.", "These energies put the crystal 35 meV per atom above its competing phases of other formulas, so it is taken as level with them, which narrows the chemical potentials' range or fixes them. From its element at 0 K, whatever else that would form, it costs 1.10 eV less.", "At a charge of −1 the defect can capture a hole from the valence-band top, which frees 3.20 eV. The atoms then move, by 2.9 amu^½ Å in mass-weighted distance, and give 2.07 eV to phonons, so the emission peaks at 1.13 eV. Of that relaxation, 0.43 eV is the correction for the cell's size, mostly for the ions' polarisation beyond it. The motion and its forces are only those within the cell. By the forces that set off that motion, the phonons' mean energy is 39 meV, and so the Huang–Rhys factor is 53. That makes the band 0.67 eV wide at half its height in the cold, and 0.84 eV at 300 K. The two states' parabolas cross 0.16 eV up, which is the classical barrier to capture without light. Any error in HSE06's gap passes into these energies. Stiff modes rule the phonons' mean energy, so the Huang–Rhys factor is a lower bound. The hole is taken from its band's edge, though by this method it first traps itself in this crystal, by 0.92 eV, which would lower the zero-phonon line by as much. In our tests in GaN, this method's emission peaks were 0.15 to 0.9 eV too low.", "O₂ is taken as no richer than at 1000 K and 1 bar, and all else is at 0 K. With the Fermi level less than 1.84 eV below the conduction-band bottom its energy is below zero, so it would form until it had pushed the Fermi level back.", "By this method, the last hole at a charge of +2 and +1 is bound hardly more deeply, if at all, than one that traps itself in the perfect crystal, which gains 0.92 eV with its self-interaction avoided. So it may belong or pass to the host, and those charges may not be stable. The charges +1 and −1 are stable by 0.11 eV at most, which is within this method's error, so they may not all be stable. Each charge's spin was chosen in PBEsol, at a k-point that splits degenerate levels, so a higher one may be the true one. Only its likeliest places were calculated, so a lower one may have been missed. Only the nearest neighbours are listed, so longer bonds may be left out. In such a compound of Ta, HSE06's gap may be too wide as well as too narrow, and the levels' depths err with it. The edges' error also passes into the formation energies of charged states, and of those with a shallow or localised carrier."]}, "run_times": {"this_property": ["Our DFT code, HSE06 single point with band energies (14 atoms, 50 k-points, bands at 4 k-points): 29 s on 16 vCPUs (AMD EPYC).", "Our DFT code, r²SCAN single point with band energies (14 atoms, 196 k-points, bands at 4 k-points): 10 s on 4 vCPUs (AMD EPYC).", "Our DFT code, r²SCAN DFPT Γ-point phonons, permittivity and Born charges with their ground state (14 atoms, 4×4×4 k-mesh, further k-points of its own for the field's response): 13 s on 16 vCPUs (AMD EPYC).", "pydefect, finite-size charge corrections, 16 runs: 2 to 3 s each on 4 vCPUs, summing to 33 s.", "Our DFT code, r²SCAN single point, 6 runs (1 k-point): from 13 s (85 atoms, charged cell) to 27 s (85 atoms, spin-polarised, charged cell) on 4 vCPUs (Intel Xeon), summing to 2.0 min.", "Its runs, timed or not, include those on the perfect crystal, and any on an element, but not those behind its hull of competing phases."]}}